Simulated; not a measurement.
{"formula": "DyNi2B2C", "space_group": "I4/mmm", "property": "relaxed structure and formation energy", "method": {"name": "r²SCAN", "program": "our DFT code", "known_error": "On compounds of trivalent lanthanides with 4f in the core in our tests, it missed measured volumes by 1.5% and five formation enthalpies by 0.1 eV per atom on average. Its competing phases and elements may have used one too. Put on one zero, their energies agreed within 0.13 meV per atom in nine of ten, but about one magnetic run in fifty ended in another state."}, "notes": ["A learned potential took the relaxation's first steps, and DFT finished it. No distortion of lower symmetry was looked for, except any that an order of spins or orbitals brings, so the crystal may be unstable against one.", "The hull is built from a list of measured and predicted phases of these elements, in the same method. Most of those were relaxed by a learned potential and then loosely by DFT, which in a few left the potential's cell as it was.", "The states at the Fermi level are averaged over about 0.1 eV.", "Our list of phases has no other structure of this formula, so none was compared.", "Dy is calculated as trivalent, with its 4f electrons held in the core, so their moment and levels are left out. Its PAW file is pslibrary's, regenerated with an added f projector that was set by agreement with VASP."], "structure": {"cell": {"a": 3.52, "c": 10.36}, "sites": [["Dy", "2a", 0, 0, 0], ["Ni", "4d", 0, 0.5, 0.25], ["B", "4e", 0, 0, 0.356], ["C", "2b", 0, 0, 0.5]], "relaxed_in": "r²SCAN", "before_relaxation": {"source": "a calculated one from the Materials Project", "space_group": "I4/mmm", "cell": {"a": 3.549, "c": 10.335}, "sites": [["Dy", "2a", 0, 0, 0], ["Ni", "4d", 0, 0.5, 0.25], ["B", "4e", 0, 0, 0.3557], ["C", "2b", 0, 0, 0.5]]}}, "values": {"formation_energy_eV_per_atom": -0.573, "energy_above_hull_meV_per_atom": 0, "band_gap_eV": 0.0, "states_at_fermi_level_per_eV_per_atom": 0.53, "unenhanced_sommerfeld_coefficient_mJ_per_K2_per_mol_of_atoms": 1.24, "density_g_per_cm3": 8.11, "volume_Å3_per_atom": 10.69, "magnetic_order_without_4f_moments": "none", "dimensions_of_bonding": 3, "is_polar": false, "nearest_neighbours_Å": {"B–C": 1.49, "Ni–B": 2.07, "Dy–C": 2.49}, "neighbours": {"Dy": "4 C at 2.49 Å, 8 B at 2.90 Å, 8 Ni at 3.13 Å and 4 Dy at 3.52 Å", "Ni": "4 B at 2.07 Å, 4 Ni at 2.49 Å and 4 Dy at 3.13 Å [NiB₄ tetrahedron, angles 106 to 116°]", "B": "1 C at 1.49 Å and 4 Ni at 2.07 Å", "C": "2 B at 1.49 Å (180° apart) and 4 Dy at 2.49 Å"}, "lowest_mixture_of_other_formulas": [{"formula": "DyNiBC", "space_group": "P4/nmm", "share_of_atoms": 0.406, "formation_energy_eV_per_atom": -0.62, "structure_is_by_analogy": true}, {"formula": "DyNi12B6", "space_group": "R-3m", "share_of_atoms": 0.344, "formation_energy_eV_per_atom": -0.4, "structure_is_from": "the Materials Project"}, {"formula": "DyB2C2", "space_group": "P4/mbm", "share_of_atoms": 0.163, "formation_energy_eV_per_atom": -0.55, "structure_is_from": "the Materials Project"}, {"formula": "DyNiB4", "space_group": "I4/mmm", "share_of_atoms": 0.087, "formation_energy_eV_per_atom": -0.644, "structure_is_from": "the Materials Project"}], "energy_above_that_mixture_meV_per_atom": -38}, "measured": ["The measured magnetic order of its Dy atoms is antiferromagnetic, k = (0, 0, 1) (quoted by ElMassalami et al., arXiv:0812.4867, 2008). The calculation holds the 4f electrons of Dy in the core, and so leaves out their moments.", "The measured ordered moment of its Dy atoms is 8.47 μB, at a low temperature, by neutron diffraction, on a polycrystal (Lynn et al., Physical Review B, 1997). The calculation holds the 4f electrons of Dy in the core, and so leaves out their moments.", "The measured resistivity is 41.6 μΩ cm, in the basal plane, at 295 K, on a single crystal (Bhatnagar et al., Physical Review B, 1997).", "The measured superconducting critical temperature is about 6 K (quoted by El Massalami et al., arXiv:cond-mat/0302526, 2003).", "A real order can be non-collinear, or repeat over a longer distance than any of the few arrangements that are calculated.", "An ordered moment that is measured by neutrons includes the orbital part, and in an antiferromagnet is lowered by zero-point fluctuations of the spins, while a calculated one is the spin within a sphere.", "Measured: band gap 0 eV (a metal, no gap)."], "notes_on_the_results": {"notes": ["The formation energy is relative to hcp Dy (with weak ferromagnetic 5d moments in r²SCAN; another order or stacking of that metal may lie slightly lower), ferromagnetic fcc Ni, α-rhombohedral B and graphite.", "The relaxed crystal is itself among the listed phases, one from the Materials Project, and the Materials Project or the COD lists a sample in its space group.", "Formation energies here have false steps from one lanthanide to the next. The energy above the hull mostly cancels these steps. These calculations overstate the lanthanides' contraction. In our r²SCAN tests against measured cells, insulators' volumes were typically 2% too large with Pr or Nd and 1 to 2% too small with Dy to Tm, against 0.5% too large with Y, La or Lu.", "No lower state came from starting with parallel or opposed spins."]}, "run_times": {"relaxation_and_ground_state": ["The learned potential PET-OMat, first guess at the structure, which DFT may not use (6 atoms): 15 s on 4 vCPUs (Intel Xeon).", "Our DFT code, r²SCAN single point, 11 runs: from 5 s (6 atoms, 512 k-points, light settings) to 15 s (12 atoms, 256 k-points, spin-polarised, light settings) on 4 vCPUs (AMD EPYC), summing to 1.8 min.", "Our DFT code, r²SCAN relaxation (6 atoms, 576 k-points, 6 steps): 11 s on 4 vCPUs (AMD EPYC).", "Our DFT code, r²SCAN single point with band energies (6 atoms, 800 k-points, bands at 278 k-points): 13 s on 4 vCPUs (AMD EPYC).", "Together these used 9.9 vCPU-minutes."]}}